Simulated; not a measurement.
{"series": "Core levels of the products of the adsorption of the disubstituted silanes, SiH2X2, on bare AlN(10-10)", "what_changes": "the group X", "about": "These values are gathered from the members' own records, and the series may have further members that aren't given here. A pair of members is compared in the methods that have both. The methods disagree on it if two put it in opposite orders, each by more than any stated margin, and it's otherwise too close to tell if one is within that margin. Signs are counted likewise. A percentage is null where the mean size is within the margin. Agreement between methods doesn't show that they're right.", "quantities": [{"quantity": "Si 2p3/2 binding energy from the clean face's vacuum level, in eV", "methods_and_checks": ["Plane-wave PAW DFT in VASP 6.6.1, as the difference of total energies with and without a core hole, corrected on a surface for the hole's periodic images. Each functional takes the same structure, which r²SCAN+rVV10 in our DFT code relaxed, mostly from a learned potential's proposal. Each element's binding energies are tied to one measured line, so the functionals' agreement on their size shows little, and it's their changes between members that test them. The runs have a frozen core, and on our test molecules r²SCAN's 2p shifts of Al, Si, P and S were on average 6 to 7% larger than all-electron PySCF's, by up to 0.6 eV, and some metals' were off by as large a share or more. A small shift whose initial- and final-state parts nearly cancel can be off by a larger one. A member with unlike atoms of an element gives the sort that its note names. Unless the quantity names an element, that atom can be of another element from one member to the next, as the one that binds comes first. Outside metals each face has its own zero, its vacuum level, so a change of binding energy between faces includes that of their potentials, and spectra wouldn't show it as it stands. Members can differ in their site and coverage, and their own records have the known errors."], "members": [{"member": "SiH2Cl2", "note": "2p3/2 of Si in ClH2Si, bonded to 2 H and Cl, and to N of the surface; its sort is unchecked against measurements", "r²SCAN": 106.8, "HSE06": 106.85, "PBEsol": 106.7}, {"member": "SiH2I2", "note": "2p3/2 of Si in H2ISi, bonded to 2 H and I, and to N of the surface; its sort is unchecked against measurements", "r²SCAN": 106.36, "HSE06": 106.44, "PBEsol": 106.3}], "agreement": {"margin": 0.1, "all methods": {"on_each_member's_sign": {"agree": 2, "disagree": 0}, "on_each_pair's_order": {"agree": 1, "disagree": 0}}, "HSE06 against r²SCAN": {"on_each_member's_sign": {"agree": 2, "disagree": 0}, "on_each_pair's_order": {"agree": 1, "disagree": 0}, "mean_difference": 0.065, "mean_absolute_difference_as_percent_of_the_mean_size": 0.1, "mean_absolute_difference_in_changes_between_members_as_percent_of_their_mean_size": 6.8}, "PBEsol against r²SCAN": {"on_each_member's_sign": {"agree": 2, "disagree": 0}, "on_each_pair's_order": {"agree": 1, "disagree": 0}, "mean_difference": -0.08, "mean_absolute_difference_as_percent_of_the_mean_size": 0.1, "mean_absolute_difference_in_changes_between_members_as_percent_of_their_mean_size": 9.1}}}, {"quantity": "shift of the named atom's line from the free molecule's, in eV", "methods_and_checks": ["Plane-wave PAW DFT in VASP 6.6.1, as the difference of total energies with and without a core hole, corrected on a surface for the hole's periodic images. Each functional takes the same structure, which r²SCAN+rVV10 in our DFT code relaxed, mostly from a learned potential's proposal. Each element's binding energies are tied to one measured line, so the functionals' agreement on their size shows little, and it's their changes between members that test them. The runs have a frozen core, and on our test molecules r²SCAN's 2p shifts of Al, Si, P and S were on average 6 to 7% larger than all-electron PySCF's, by up to 0.6 eV, and some metals' were off by as large a share or more. A small shift whose initial- and final-state parts nearly cancel can be off by a larger one. A member with unlike atoms of an element gives the sort that its note names. Unless the quantity names an element, that atom can be of another element from one member to the next, as the one that binds comes first. Outside metals each face has its own zero, its vacuum level, so a change of binding energy between faces includes that of their potentials, and spectra wouldn't show it as it stands. Members can differ in their site and coverage, and their own records have the known errors."], "members": [{"member": "SiH2Cl2", "note": "2p3/2 of Si in ClH2Si, bonded to 2 H and Cl, and to N of the surface; counted from free SiH2Cl2's Si bonded to 2 H and 2 Cl; its sort is unchecked against measurements", "r²SCAN": -2.05, "HSE06": -2.03, "PBEsol": -2.04}, {"member": "SiH2I2", "note": "2p3/2 of Si in H2ISi, bonded to 2 H and I, and to N of the surface; counted from free SiH2I2's Si bonded to 2 H and 2 I; its sort is unchecked against measurements", "r²SCAN": -1.66, "HSE06": -1.63, "PBEsol": -1.66}], "agreement": {"margin": 0.1, "all methods": {"on_each_member's_sign": {"agree": 2, "disagree": 0}, "on_each_pair's_order": {"agree": 1, "disagree": 0}}, "HSE06 against r²SCAN": {"on_each_member's_sign": {"agree": 2, "disagree": 0}, "on_each_pair's_order": {"agree": 1, "disagree": 0}, "mean_difference": 0.025, "mean_absolute_difference_as_percent_of_the_mean_size": 1.3, "mean_absolute_difference_in_changes_between_members_as_percent_of_their_mean_size": 2.6}, "PBEsol against r²SCAN": {"on_each_member's_sign": {"agree": 2, "disagree": 0}, "on_each_pair's_order": {"agree": 1, "disagree": 0}, "mean_difference": 0.005, "mean_absolute_difference_as_percent_of_the_mean_size": 0.3, "mean_absolute_difference_in_changes_between_members_as_percent_of_their_mean_size": 2.6}}}, {"quantity": "shift from the substrate's own line, of a surface atom that the species has changed, in eV", "methods_and_checks": ["Plane-wave PAW DFT in VASP 6.6.1, as the difference of total energies with and without a core hole, corrected on a surface for the hole's periodic images. Each functional takes the same structure, which r²SCAN+rVV10 in our DFT code relaxed, mostly from a learned potential's proposal. Each element's binding energies are tied to one measured line, so the functionals' agreement on their size shows little, and it's their changes between members that test them. The runs have a frozen core, and on our test molecules r²SCAN's 2p shifts of Al, Si, P and S were on average 6 to 7% larger than all-electron PySCF's, by up to 0.6 eV, and some metals' were off by as large a share or more. A small shift whose initial- and final-state parts nearly cancel can be off by a larger one. A member with unlike atoms of an element gives the sort that its note names. Unless the quantity names an element, that atom can be of another element from one member to the next, as the one that binds comes first. Outside metals each face has its own zero, its vacuum level, so a change of binding energy between faces includes that of their potentials, and spectra wouldn't show it as it stands. Members can differ in their site and coverage, and their own records have the known errors."], "members": [{"member": "SiH2Cl2", "note": "2p3/2 of surface Al bonded to 3 N, and to Cl of the species; the mean of 1 at 0.47 and 1 at 1.26 in r²SCAN; its sort is unchecked against measurements", "r²SCAN": 0.87, "HSE06": 0.89, "PBEsol": 0.81}, {"member": "SiH2I2", "note": "2p3/2 of surface Al bonded to 3 N, and to I of the species; the mean of 1 at 0.26 and 1 at 1.19 in r²SCAN; its sort is unchecked against measurements", "r²SCAN": 0.72, "HSE06": 0.76, "PBEsol": 0.69}], "agreement": {"margin": 0.1, "all methods": {"on_each_member's_sign": {"agree": 2, "disagree": 0}, "on_each_pair's_order": {"agree": 1, "disagree": 0}}, "HSE06 against r²SCAN": {"on_each_member's_sign": {"agree": 2, "disagree": 0}, "on_each_pair's_order": {"agree": 1, "disagree": 0}, "mean_difference": 0.03, "mean_absolute_difference_as_percent_of_the_mean_size": 3.8, "mean_absolute_difference_in_changes_between_members_as_percent_of_their_mean_size": 13.3}, "PBEsol against r²SCAN": {"on_each_member's_sign": {"agree": 2, "disagree": 0}, "on_each_pair's_order": {"agree": 1, "disagree": 0}, "mean_difference": -0.045, "mean_absolute_difference_as_percent_of_the_mean_size": 5.7, "mean_absolute_difference_in_changes_between_members_as_percent_of_their_mean_size": 20.0}}}]}